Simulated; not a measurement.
{"film": "amorphous SiO₂ of low density", "guest": "Na", "charge": "0", "method": "Plane-wave PAW DFT in our DFT code, at Γ, in fixed periodic cells with one added atom of the guest. Many starts were proposed by a learned potential, and r²SCAN found every structure here, with a cutoff of 330 eV, coarse grids and a held total spin. Energies are single points at those structures, with a free spin and the program's search for lower electronic states, in r²SCAN, r²SCAN+rVV10 and PBEsol at 570 eV, and in HSE06 and DD-PBE0 at 510 eV. (The cutoffs are smooth, and the program's warnings quote their upper ends, 10% higher.) Another method may prefer another site, spin or path than r²SCAN's. DD-PBE0 is PBE0 with 1/ε∞ of exact exchange, here 0.51. A full shell with a wide gap was tested for a magnetic state only in r²SCAN. There is no spin–orbit coupling, and no thermal or zero-point term. A cell's highest filled and lowest empty Kohn–Sham levels are given where they lie at the guest, shifted for its images, which can put them outside the gap.", "cells": "The film is modelled by 5 periodic cells, with no surface, which were chosen from 12 for a low energy and a wide gap. Each was built from chosen groups, with no dangling bond, by Wooten, Winer and Weaire's bond switching on our own rough springs, at a chosen 1.8 g/cm³, so its chemistry is assumed, and a deposited film has more defects. The learned potential PET-MAD-S 1.6 then relaxed each, with or without a brief anneal, and kept whichever of 60 or more local disturbances lowered it, and r²SCAN+rVV10 relaxed it to zero stress. This record uses 2 of them.", "check_against_measurements": "This film and charge haven't been checked. In the method's main check, which it missed, singly charged ions' barriers in SiO₂ and As₂Se₃ were about a quarter too low. Six looser comparisons were from 56% too low to 31% too high, and four disputed or doubtful measurements were missed by factors of 2 to 9.", "known_errors": "Cells' barriers scatter by a median 21% of their mean. A missed chain leaves a barrier too high, and a missed site too low. Searched twice as hard from another seed, 11 barriers under 2.8 eV moved by a mean of 7% (37% at worst). Higher ones are usually too high: 11 moved by a mean of 12% (39% at worst), mostly downwards. The RPA, at r²SCAN's structures, differed from 113 full shells' barriers by a mean of 4%, and VASP's r²SCAN from 14 barriers by 1%. In cells four times as large, 9 barriers at charge +1 moved by a mean of 1.4%, and 3 other saddles weren't found again. Real films have rarer and deeper traps, and other defects, than a few small cells do.", "film_alone": {"atoms_in_a_cell": {"Si": 36, "O": 72}, "density_g_per_cm3": 1.97, "r²SCAN_permittivity_at_Γ_as_a_median_of_three_cells": {"static": 3.31, "optical": 1.98}, "gap_at_Γ_eV": {"r²SCAN": 6.48, "r²SCAN+rVV10": 6.36, "PBEsol": 5.73, "HSE06": 7.53, "DD-PBE0": 10.99}}, "definitions": "A cell's barrier is the highest top on the lowest chain of hops found that takes the guest from its lowest site to a site at least 10 Å away, and counts from the lowest site. The search, in r²SCAN, pulled the guest from the low sites in many directions, ran elastic bands between some of them, converged the saddles that mattered, and relaxed to both sides of each. The other methods were run only at the first site and r²SCAN's one or two highest tops, so they can miss their own highest. It's that atom's own barrier, with no field and no other defect. The charge is the whole cell's, and the barrier has no correction for its images. The film's strain energy is that of its atoms as they stand, with the guest taken away, over the untouched film. Its lasting change compares the last site with the first, each emptied and relaxed. Two of the film's atoms count as bonded up to 0.33 Å over their covalent radii's sum, unless both are Si, Ge, B or P and they share two or more N, O or C neighbours. A bond is listed as broken or made only if their distance also changes by over 0.5 Å, and a metal's contacts with metals, Si or Ge aren't listed.", "this_charge's_mean_energy_over_the_stablest_at_mid-gap_eV": {"r²SCAN": 2.4, "HSE06": 2.85}, "mean_barrier_eV": {"r²SCAN": 0.32, "r²SCAN+rVV10": 0.34, "PBEsol": 0.31, "HSE06": 0.3, "DD-PBE0": 0.55}, "methods_spread_percent_of_r²SCAN's": 78, "methods_agree_on_the_cells'_order": true, "rates": {"about": "log₁₀ of the rate a second of such a move, from each method's mean barrier, with an assumed prefactor of 10¹³ a second, no field, and the film and the charge unchanged. An error of 0.2 eV is 1.5 powers of ten at 400 °C.", "100 °C": {"r²SCAN": 8.7, "r²SCAN+rVV10": 8.4, "PBEsol": 8.8, "HSE06": 8.9, "DD-PBE0": 5.6, "r²SCAN's_slowest_and_fastest_cells": [6.4, 11.1]}, "400 °C": {"r²SCAN": 10.6, "r²SCAN+rVV10": 10.5, "PBEsol": 10.7, "HSE06": 10.8, "DD-PBE0": 8.9, "r²SCAN's_slowest_and_fastest_cells": [9.3, 12.0]}}, "by_cell": {"cell 1": {"search": "165 pulls and 8 bands met 55 sites and 10 converged saddles, in 4,553 force calls, of which the last 3,586 gained little or nothing.", "barrier_eV": {"r²SCAN": 0.14, "r²SCAN+rVV10": 0.16, "PBEsol": 0.18, "HSE06": 0.12, "DD-PBE0": 0.23}, "r²SCAN": {"lowest_site": {"film's_bonds_changed": "none", "neighbours_Å": "O 2.63, O 2.67, O 2.71", "guest's_Bader_charge_e": 0.53, "cell's_moment_μB": 1.0, "guest's_Hirshfeld_moment_μB": 0.38, "film's_strain_energy_eV": 0.1, "atoms_within_3.6_Å_of_the_guest_xyz": "O 1.21 0.79 -2.20; O 1.04 -1.66 -1.81; O 1.47 -2.17 0.66; O -2.15 -1.62 1.50; Si 1.82 -2.68 -0.84; Si 1.66 -0.61 -2.87; O -2.25 -2.60 -0.85"}, "highest_top": {"distance_from_the_lowest_site_Å": 8.3, "film's_bonds_changed_since_then": "none", "neighbours_Å": "O 2.75", "guest's_Bader_charge_e": 0.41, "cell's_moment_μB": 1.0, "guest's_Hirshfeld_moment_μB": 0.47, "highest_filled_level": {"over_the_film's_valence_edge_eV": 5.58, "share_on_the_guest": 0.47}, "film's_strain_energy_eV": 0.06, "atoms_within_3.6_Å_of_the_guest_xyz": "O 1.77 -2.08 0.37; O 3.01 -0.13 -0.79; O 2.59 1.58 1.14; O 1.12 -1.19 2.81; Si 1.39 -2.52 1.89; O 2.22 2.29 -1.33; Si 3.16 1.42 -0.37; Si 3.26 -1.47 0.07"}, "hops": [{"top_eV": 0.08, "top_is": "a site with next to no barrier beside it", "neighbours_at_the_top_Å": "none (the nearest is O at 3.44)", "next_site_eV": 0.05, "neighbours_there_Å": "O 2.52", "guest_moves_Å": 5.6, "film's_largest_move_Å": 0.1, "lesser_sites_passed": 3}, {"top_eV": 0.14, "neighbours_at_the_top_Å": "O 2.75", "next_site_eV": 0.01, "neighbours_there_Å": "O 2.50, O 2.63", "guest_moves_Å": 4.6, "film's_largest_move_Å": 0.1}, {"top_eV": 0.09, "neighbours_at_the_top_Å": "O 2.56, O 2.80", "next_site_eV": 0.01, "neighbours_there_Å": "O 2.50, O 2.66", "guest_moves_Å": 4.7, "film's_largest_move_Å": 0.1}], "film's_bonds_changed_at_the_end": "none", "lasting_change_in_the_film_eV": 0.0}}, "cell 2": {"search": "209 pulls and 22 bands met 64 sites and 21 converged saddles, in 7,313 force calls, of which the last 4,255 gained little or nothing.", "barrier_eV": {"r²SCAN": 0.49, "r²SCAN+rVV10": 0.53, "PBEsol": 0.44, "HSE06": 0.48, "DD-PBE0": 0.87}, "r²SCAN": {"lowest_site": {"film's_bonds_changed": "none", "neighbours_Å": "O 2.27, O 2.35, O 2.46, O 2.63, O 2.69, O 2.82", "guest's_Bader_charge_e": 0.91, "cell's_moment_μB": 1.0, "guest's_Hirshfeld_moment_μB": 0.02, "film's_strain_energy_eV": 2.61, "atoms_within_3.6_Å_of_the_guest_xyz": "O -1.68 -1.48 0.37; O -0.06 2.34 -0.25; O 2.39 -0.58 0.19; O 0.13 1.01 -2.42; O -1.60 -0.84 -2.00; O -0.40 -0.93 2.64; Si -1.54 -1.88 1.91; Si 0.14 2.53 -1.87; Si -1.65 -2.37 -1.28; Si -0.74 -0.16 -3.17; O 1.48 -2.93 0.99; O 1.26 2.61 1.90; Si 2.73 -1.93 1.09; Si 0.33 3.43 0.90"}, "highest_top": {"distance_from_the_lowest_site_Å": 5.1, "film's_bonds_changed_since_then": "none", "neighbours_Å": "O 2.28, O 2.29", "guest's_Bader_charge_e": 0.93, "cell's_moment_μB": 1.0, "guest's_Hirshfeld_moment_μB": 0.01, "film's_strain_energy_eV": 2.73, "atoms_within_3.6_Å_of_the_guest_xyz": "O 0.28 -1.23 1.90; O 1.81 0.67 1.23; Si 1.93 -0.79 2.13; O 1.93 2.13 -0.89; O 2.42 -1.73 0.71; Si 2.86 1.36 0.23; Si -0.86 -1.69 2.92; O -2.06 -0.58 2.87"}, "hops": [{"top_eV": 0.2, "top_is": "the highest point of a pull or a band, as no saddle converged", "neighbours_at_the_top_Å": "O 2.15, O 2.23, O 2.27, O 2.67", "next_site_eV": 0.16, "neighbours_there_Å": "O 2.18, O 2.34, O 2.34", "guest_moves_Å": 2.1, "film's_largest_move_Å": 0.5}, {"top_eV": 0.49, "neighbours_at_the_top_Å": "O 2.28, O 2.29", "next_site_eV": -0.01, "neighbours_there_Å": "O 2.29, O 2.31, O 2.35, O 2.66, O 2.76", "guest_moves_Å": 6.0, "film's_largest_move_Å": 0.1, "lesser_sites_passed": 2}, {"top_eV": 0.47, "neighbours_at_the_top_Å": "O 2.33, O 2.33, O 2.59, O 2.66", "next_site_eV": 0.24, "neighbours_there_Å": "none (the nearest is O at 3.68)", "guest_moves_Å": 4.6, "film's_largest_move_Å": 0.7, "lesser_sites_passed": 2}, {"top_eV": 0.31, "top_is": "the highest point of a pull or a band, as no saddle converged", "neighbours_at_the_top_Å": "O 2.41", "next_site_eV": 0.21, "neighbours_there_Å": "O 2.49, O 2.63, O 2.63, O 2.89", "guest_moves_Å": 4.4, "film's_largest_move_Å": 0.2, "lesser_sites_passed": 6}, {"top_eV": 0.26, "top_is": "a site with next to no barrier beside it", "neighbours_at_the_top_Å": "O 2.58, O 2.67", "next_site_eV": 0.26, "neighbours_there_Å": "O 2.58, O 2.67", "guest_moves_Å": 1.9, "film's_largest_move_Å": 0.1}], "film's_bonds_changed_at_the_end": "none", "lasting_change_in_the_film_eV": 0.0}}}, "doubts": ["Some of these results are doubtful; see the notes after them."], "notes_on_the_results": {"doubts": ["At the lowest site in cell 2, in r²SCAN, r²SCAN+rVV10, PBEsol, HSE06 and DD-PBE0, an electron lies in the film, away from the guest.", "At the highest top in cell 2, in r²SCAN, r²SCAN+rVV10, PBEsol and HSE06, an electron lies in the film, away from the guest.", "At the highest top in cell 2, in DD-PBE0, much of the spin lies in the film, away from the guest."]}, "run_times": ["further relaxations at one charge, in r²SCAN at the searches' cutoff, in our DFT code, 2 runs (109 atoms): 62 to 68 s each on one H200.", "a stretch of the search for hops, in r²SCAN at the searches' cutoff, in our DFT code, 2 runs (109 atoms): 717 to 1,233 s each on one H200.", "single points in r²SCAN, with the search for lower states, in our DFT code, 5 runs (108 to 109 atoms): 111 to 624 s each on 8 vCPUs (AMD EPYC, Intel Xeon).", "single points in r²SCAN, then r²SCAN+rVV10, then PBEsol, with the search for lower states, in our DFT code, 6 runs (109 atoms): 106 to 245 s each on 8 vCPUs (AMD EPYC, Intel Xeon).", "single points in HSE06, then DD-PBE0, with the search for lower states, in our DFT code, 3 runs (109 atoms): 21 to 22 s each on one H200.", "relaxations of the film with the guest taken out, in r²SCAN at the searches' cutoff, in our DFT code, 2 runs (108 atoms): 99 to 103 s each on 4 vCPUs (AMD EPYC, Intel Xeon).", "bands that could complete a lower chain, in r²SCAN at the searches' cutoff, in our DFT code (109 atoms): 54 s on one H100.", "single points in HSE06, then DD-PBE0, with the search for lower states, in our DFT code, 3 runs (109 atoms): 1,795 to 2,569 s each on 16 vCPUs (Intel Xeon)."]}